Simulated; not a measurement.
{"material": "amorphous Ge₂₃As₉Se₆₈", "nominal_atomic_percent": {"As": 9.0, "Ge": 23.0, "Se": 68.0}, "how_its_cells_were_made": "A learned potential (a NEP) cooled 6 melts of about 100 atoms (starting temperature 1200 K) at 0.7 K/ps, under 0.3 GPa, and another, PET-MAD, annealed them. VASP, in r²SCAN+rVV10 without spin, then relaxed each glass's atoms and volume at 0 K. The melts were cooled under a load, which was chosen to bring six trial glasses near their measured densities. So fast a quench leaves more disorder than a real glass has, and the composition may really crystallise or unmix.", "cells": 6, "density": {"method": "The volume that VASP's r²SCAN+rVV10 gave after the learned potential's quench.", "known_error": "It was about 4% under the measured density in 32 chalcogenide glasses and films.", "g_per_cm3": 4.17}, "thermal_conductivity": {"method": "Calculated by the harmonic theory of Allen and Feldman, in r²SCAN+rVV10 without spin, by our plane-wave PAW DFT code. That relaxed each cell's atoms again at its volume, to 0.003 eV/Å, and found its force constants by perturbation theory, at 300 eV and Γ. They were interpolated to 4×4×4 wavevectors, with the long-ranged forces of the Born charges. A mode's diffusivity sums its couplings to the others by the heat flux, and we gave that sum's delta function a Gaussian's standard deviation of 0.38 to 0.41 meV, which is four spacings of the lower half of the modes. The modes have Bose–Einstein statistics, and the structure is frozen at every temperature. Anharmonicity, the long free paths of sound waves, any electrons' heat and a film's interfaces are left out.", "known_error": "It usually reads low, and it failed its check on changes. For about 35 chalcogenide glasses and films at room temperature, it gave a median of about 0.75 of the measured value, and 0.6 to 1.15 for eight in ten. Most bulk selenides read about 0.7, as did Ge₂Sb₂Te₅, the best-measured film, while one laboratory's films and two Te-rich glasses mostly read high. It followed the changes among bulk Ge–Ga–Se glasses, but among like tellurides it did worse than assuming none. Other temperatures are unchecked, and many such glasses soften or crystallise below 600 K.", "numerical_tests": "In tests on about ten chalcogenide cells, another k-point moved the value at 300 K by up to 4%, and the recommended 500 eV by about 1% at most. Leaving out the Born charges' forces lowered it by 2 to 6%. VASP's force constants, with our own sum, gave 7% more in one cell. Twice the atoms moved GeSe₂'s by −1 ± 3%.", "at_300_k_w_per_m_k": 0.143, "its_standard_error_over_the_cells": 0.004, "by_cell_at_300_k_w_per_m_k": {"1": 0.157, "2": 0.144, "3": 0.135, "4": 0.145, "5": 0.151, "6": 0.129}, "thermal_diffusivity_at_300_k_mm2_per_s": 0.113, "by_temperature_w_per_m_k": {"100 K": 0.127, "150 K": 0.136, "200 K": 0.14, "250 K": 0.142, "300 K": 0.143, "400 K": 0.145, "500 K": 0.145, "600 K": 0.146}}, "minimum_thermal_conductivity": {"method": "Cahill and Pohl's formula, for comparison, with the speeds of sound from Voigt's averages of VASP's r²SCAN+rVV10 elastic constants. For those a learned potential proposed how the ions follow a strain.", "known_error": "It reads high. For about 35 chalcogenides, the value at 300 K was a median 1.3 times the measured one, and 1.1 to 2.1 for eight in ten. Such cells' Young's moduli average about 14% under the measured ones, so the speeds are probably a little low.", "longitudinal_and_transverse_speeds_km_per_s": [2.13, 1.15], "at_300_k_w_per_m_k": 0.25, "at_high_temperature_w_per_m_k": 0.25}, "thermodynamics": {"method": "Our harmonic sums over the same r²SCAN+rVV10 modes of our DFT code, at constant volume.", "known_error": "They weren't checked against measurements. They leave out anharmonicity, expansion, the glass transition and the configurational entropy.", "heat_capacity_j_per_g_k": {"100 K": 0.218, "150 K": 0.262, "200 K": 0.285, "250 K": 0.298, "300 K": 0.305, "400 K": 0.313, "500 K": 0.316, "600 K": 0.318}, "vibrational_entropy_at_300_k_j_per_k_and_mole_of_atoms": 40.5, "zero_point_energy_mev_per_atom": 28.1}, "vibrations": {"method": "Our sums over the same harmonic r²SCAN+rVV10 modes and Allen–Feldman diffusivities of our DFT code, with the cells pooled. A participation ratio is 1 where all atoms share a mode's energy equally.", "known_error": "They weren't checked against measurements. In four cells of various glasses, VASP's wavenumbers agreed within about 5 cm⁻¹ (root mean square). So small a cell describes the lowest band poorly, and overstates a localised mode's participation ratio.", "columns": ["per cent of the modes", "their mean diffusivity in mm²/s", "per cent of the conductivity at 300 K", "their mean participation ratio at Γ", "per cent of the infrared intensity at Γ, by the Born charges of every cell"], "by_wavenumber_per_cm": {"0 to 20": [3.0, 0.423, 11.9, 0.44, 0.1], "20 to 40": [8.5, 0.271, 21.6, 0.46, 0.5], "40 to 60": [9.4, 0.2, 17.7, 0.46, 0.9], "60 to 80": [10.6, 0.165, 16.3, 0.46, 2.1], "80 to 100": [10.4, 0.125, 12.0, 0.43, 2.1], "100 to 120": [8.1, 0.09, 6.7, 0.39, 2.5], "120 to 140": [4.9, 0.055, 2.5, 0.26, 1.2], "140 to 160": [2.7, 0.025, 0.6, 0.19, 0.8], "160 to 180": [0.7, 0.004, 0.0, 0.07, 1.0], "180 to 200": [4.6, 0.018, 0.7, 0.13, 4.8], "200 to 220": [5.0, 0.022, 1.0, 0.14, 10.5], "220 to 240": [6.0, 0.024, 1.2, 0.12, 17.5], "240 to 260": [6.7, 0.041, 2.3, 0.19, 20.6], "260 to 280": [6.6, 0.045, 2.4, 0.18, 14.7], "280 to 300": [6.8, 0.035, 1.9, 0.15, 11.7], "300 to 320": [4.9, 0.029, 1.1, 0.14, 7.2], "320 to 340": [0.9, 0.011, 0.1, 0.07, 1.6], "340 to 360": [0.1, 0.001, 0.0, 0.02, 0.2]}}, "dielectric_response": {"method": "Perturbation theory in r²SCAN+rVV10 by our DFT code, on one shifted k-point, with the ions' part from the harmonic modes at Γ. One soft mode can dominate that part in a cell, so these are medians over every cell.", "known_error": "These weren't checked against measurements, and defect levels in a quenched cell's gap can inflate them. In 99 chalcogenide cells the electronic constant was a median 6% above that of a method in VASP, and the static one 9%. In cell 4, the program warned that the k-points may be too few for this response.", "electronic_dielectric_constant": 6.4, "static_dielectric_constant": 9.09, "mean_born_charges_e": {"As": 1.7, "Ge": 2.4, "Se": -1.03}}, "run_times": ["r²SCAN+rVV10 relaxation, perturbation theory with a field and Allen–Feldman sums in our DFT code, 6 runs (98 to 102 atoms): 1,003 to 2,646 s each on 16 vCPUs (AMD EPYC)."]}